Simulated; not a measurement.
{"property": "capture of carriers at a defect's level", "host": "silicon", "formula": "Si", "space_group": "Fd-3m", "defect": "Sb on a site of Si next to Te on a site of Si", "symbol": "Sb_Si–Te_Si", "level": "(+1/0)", "series": ["Capture at the levels of Sb_Si–Te_Si in silicon", "Capture at the (+1/0) level of Sb_Si in silicon, alone and with a neighbouring defect", "Capture at the (+1/0) level of Te_Si in silicon, alone and with a neighbouring defect"], "method": "Every value is calculated by DFT, and not measured, in our plane-wave PAW DFT code. Each is under its method's name: the screened hybrid HSE06; DD-r²SCAN, which is r²SCAN with a share of 1/ε∞ = 0.089 of unscreened exact exchange; the middle-range hybrid HISS; or plain r²SCAN, whose gap is too narrow. The cell has 216 sites, on r²SCAN's lattice, with a shifted 2×2×2 k-mesh and smooth cutoffs centred on 300 eV (HSE06, DD-r²SCAN, HISS and r²SCAN). Each charge's start came from a search of many sites, shapes and spins in r²SCAN and HSE06, on an earlier build. HSE06 relaxed those starts. To find two states that a downhill path joins, one charge's structure is then given the other charge and relaxed. Each method relaxed both states at those spins, and followed each along the line through the minima, with closed shells kept unpolarised. Lower electronic states were searched for at both minima's structures, and not at the other points. The points take a looser SCF tolerance than the default, which moved a test's energy by under 0.2 meV. Where the carrier leaves its orbital on the defect, the difference of the two curves is extended as a straight line. Levels have Kumagai and Oba's correction (Phys. Rev. B 89, 195205), and count from that method's own band edges. Cross-sections follow Alkauskas, Yan and Van de Walle (Phys. Rev. B 90, 075202), on each method's anharmonic curves. All take HSE06's electron–phonon coupling with the bands within 26 meV of the edge, uncorrected for the cell's charge, and a point charge's Sommerfeld factor at HSE06's harmonic mean mass. That analysis is by our own code. There is no spin–orbit coupling, dispersion term, vibrational entropy or narrowing of the gap by vibrations.", "lab_check": {"result": "This kind missed most of the marks that were set before it was compared with measurements. Only its levels passed. The figures are HSE06's, mostly for Si, Ge and GaN, and no gate oxide or silicon nitride was checked.", "levels": "Passed in HSE06 and DD-r²SCAN, and missed in the other two. 55 of 57 were found, and missed by 0.13 eV on average (10% of the gap), and by up to 0.67. DD-r²SCAN's missed by 0.13, HISS's by 0.18 and r²SCAN's by 0.28. Differences within a host missed by 0.14 eV, which is 90% of their mean size, though those over 0.2 eV had the right sign in 93% of pairs. The only three in oxides (Ga₂O₃ and ZnO) were all about 0.4 eV too shallow (34 to 71% of their depth). HSE06's gaps of GaN and AlN are 8% too narrow, and the other hybrids' 5 to 16% too wide. Oxides' gaps may be further off.", "relaxation_energies": "Missed. 20 were too large by 0.17 eV on average (53% of the measured mean), as an offset and not a factor, and the other hybrids' were larger still. In GaN about 0.07 eV of that comes from how the measured ones are defined. Changes within a host were good to 28%, and those over 0.1 eV had the right sign in 96% of pairs. Ten phonon energies were 37% too low, largely as they leave out the ions beyond the cell.", "light": "Missed. All 16 energies were too low, by 0.45 eV on average (17%; DD-r²SCAN's missed by 12% and HISS's by 11%) and by up to 1.3 in ZnO, though changes over 0.2 eV within a host all had the right sign. Ten widths in GaN were within 11% on average, but their order was unreliable.", "cross_sections": "Missed badly. 30 of 44 got a value. The 16 that release under three times their relaxation energy were off by a median factor of 10, and by up to 10⁵. The other 14 were off by a median factor of about 6,000, and by up to 10¹⁰ or more, nearly all too low, as were all 7 at attractive centres.", "barriers": "Missed. The cross-sections' own had a value for only 11, which missed by 0.02 eV on average, or as much as their size. Of the 16 classical barriers on the curves, 8 were under 0.1 eV, and the rest were 0.12 to 2.3 eV. So a high barrier or a small cross-section here doesn't show that the real capture is slow."}, "known_error": "A random sample, of 69 levels of 25 defects, was repeated in HSE06 in a cell about twice as large, at one k-point. In gaps over 2 eV the levels moved by 0.3% of the gap on average, the relaxation energies by 1.5% of their mean and the barriers by 5% of theirs. In narrower gaps those were 1.3%, 7% and 27%, the last mostly in a few cases. Cross-sections typically moved under twofold, but at worst by over 10⁵ (in Ge). By the later, fuller set of those repeats, about one in nine distances between the minima, and one in seven Huang–Rhys factors, moved by 10% or more. Searching 26 crossings in all coordinates changed their barriers by about 20% of their mean, and lowered 5 by over 0.1 eV. In a small cell, VASP's HSE06 repeated 172 sums of the two relaxation energies to 0.3% of their mean in the wider gaps, and to 0.5% in the narrower. In one more it ended in another electronic state, and was 55% higher. A barrier that rests on an extended curve is rough. Searching 61 defects again, with three times the random moves, found a lower state at 7 of their 183 stable charges (4%).", "definitions": "Q is the mass-weighted distance along the straight line from the higher charge's minimum (x = 0) to the lower's (x = 1). A charge's relaxation energy is its energy at the other's structure above its own minimum. Its phonon energy is from the cell's curvature along Q about that minimum, and its Huang–Rhys factor counts the phonons in its relaxation. A barrier on the curves is the least classical energy at which the two states meet, with the carrier at its band's edge. Tunnelling or a crossing off the line can make a real activation energy far lower, and a repulsive centre's field adds to it. Marcus's is (released − λ)²/4λ, for the mean relaxation energy λ, where the two are within twofold. A capture is inverted if it releases more than the final charge's relaxation energy. Light's energies are vertical ones, between the level and that band's edge. They're given where they lie in the gap and both charges keep the carrier on the defect, and don't show that it glows. A width is at half height, for a Gaussian. It takes one vibration along the line for all those in the cell, and so is narrower than they would give wherever soft and stiff ones both take part. A cross-section is for direct capture by many phonons alone, into one final structure, and is the coefficient over √(3kT/m), with the density-of-states mass. It leaves out capture through excited or hydrogen-like states, other vibrations, Auger capture and light, so a real one can be far larger. The carrier is taken to be in its band, though many oxides trap holes by themselves. A host's atom between the sites, with an empty site beside it, has sometimes just swung aside by about 1 Å, with its bonds whole. A small v is a vacancy.", "notes_with_values_in_HSE06_unless_they_name_another_method": ["Some of these results are doubtful; see the notes after them."], "band_gap_eV": {"HSE06": 1.14, "DD-r²SCAN": 1.15, "HISS": 1.42, "r²SCAN": 0.77}, "level_above_valence_band_eV": {"HSE06": 1.06, "DD-r²SCAN": 1.0, "HISS": 1.35, "r²SCAN": 0.71}, "distance_between_the_minima_u½Å": {"HSE06": 0.8, "DD-r²SCAN": 0.83, "HISS": 0.76, "r²SCAN": 0.76}, "longest_move_of_an_atom_Å": {"HSE06": 0.06, "DD-r²SCAN": 0.06, "HISS": 0.05, "r²SCAN": 0.05}, "states": [{"charge": 1, "net_spin_μB": 0, "structure_in_HSE06": "One Sb lies on a 4-fold site of Si, with 3 Si at 2.55 Å and 1 Te at 3.30 Å. One Te lies between the sites, with 6 Si at 2.54 to 3.17 Å and 1 Sb at 3.30 Å. A 4-fold site of Si is empty, 2.23 Å from the Sb and 1.07 Å from the Te. Those two atoms are 3.30 Å apart.", "relaxation_energy_eV": {"HSE06": 0.03, "DD-r²SCAN": 0.04, "HISS": 0.03, "r²SCAN": 0.03}, "phonon_energy_meV": {"HSE06": 21, "DD-r²SCAN": 22, "HISS": 22, "r²SCAN": 20}, "Huang_Rhys_factor": {"HSE06": 1.6, "DD-r²SCAN": 1.8, "HISS": 1.5, "r²SCAN": 1.4}}, {"charge": 0, "net_spin_μB": 1, "structure_in_HSE06": "One Sb lies on a 4-fold site of Si, with 3 Si at 2.54 Å and 1 Te at 3.26 Å. One Te lies between the sites, with 6 Si at 2.57 to 3.20 Å and 1 Sb at 3.26 Å. A 4-fold site of Si is empty, 2.24 Å from the Sb and 1.01 Å from the Te. Those two atoms are 3.26 Å apart.", "relaxation_energy_eV": {"HSE06": 0.03, "DD-r²SCAN": 0.03, "HISS": 0.03, "r²SCAN": 0.03}, "phonon_energy_meV": {"HSE06": 20, "DD-r²SCAN": 21, "HISS": 21, "r²SCAN": 19}, "Huang_Rhys_factor": {"HSE06": 1.5, "DD-r²SCAN": 1.7, "HISS": 1.4, "r²SCAN": 1.3}}], "electron_capture": {"reaction": "Sb_Si–Te_Si(+1) + e⁻ → Sb_Si–Te_Si(0)", "centre": "attractive", "energy_released_eV": {"HSE06": 0.08, "DD-r²SCAN": 0.15, "HISS": 0.07, "r²SCAN": 0.07}, "barrier_rests_on_an_extended_curve_in": "HSE06, DD-r²SCAN, HISS and r²SCAN", "barrier_on_the_curves_eV": {"HSE06": 0.02, "DD-r²SCAN": 0.12, "HISS": 0.02, "r²SCAN": 0.02}, "Marcus's_barrier_eV": {"HSE06": 0.02, "DD-r²SCAN": 0.09, "HISS": 0.01, "r²SCAN": 0.01}, "emitted_light_eV": {"DD-r²SCAN": 0.12}, "its_width_at_0_K_eV": {"DD-r²SCAN": 0.06}, "absorbed_light_that_frees_the_carrier_eV": {"HSE06": 0.11, "DD-r²SCAN": 0.19, "HISS": 0.1, "r²SCAN": 0.1}, "doubts_on_the_cross_section": "A value over 1.3e-13 cm² passes what s-wave scattering allows at 300 K, so it only shows that the capture is very fast.", "direct_multiphonon_cross_section_at_300_K_cm²": {"HSE06": 2.8e-13, "DD-r²SCAN": 4.4e-14, "HISS": 2.8e-13, "r²SCAN": 3e-13}, "its_range_among_the_hybrids_in_decades": 0.8, "in_HSE06": {"coupling_eV_per_u½Å": 0.047, "coupling_taken_at": "Sb_Si–Te_Si(0)", "Sommerfeld_factor_at_300_K": 7.4, "coefficient_at_300_K_cm³_per_s": 5.9e-06, "cross_section_cm²": {"150 K": 4.3e-13, "450 K": 2.1e-13}, "its_activation_energy_near_300_K_eV": -0.02}}, "hole_capture": {"reaction": "Sb_Si–Te_Si(0) + h⁺ → Sb_Si–Te_Si(+1)", "centre": "neutral", "energy_released_eV": {"HSE06": 1.06, "DD-r²SCAN": 1.0, "HISS": 1.35, "r²SCAN": 0.71}, "barrier_rests_on_an_extended_curve_in": "HSE06, DD-r²SCAN, HISS and r²SCAN", "barrier_on_the_curves_eV": {"HSE06": "over 2.5", "DD-r²SCAN": "over 2.5", "HISS": "over 1.3", "r²SCAN": "2.2 to over 2.5, by where the extension begins"}, "Marcus's_barrier_eV": {"HSE06": "over 2.5", "DD-r²SCAN": "over 2.5", "HISS": "over 2.5", "r²SCAN": "over 2.5"}, "emitted_light_eV": {"HSE06": 1.03, "DD-r²SCAN": 0.96, "HISS": 1.31, "r²SCAN": 0.68}, "its_width_at_0_K_eV": {"HSE06": 0.07, "DD-r²SCAN": 0.07, "HISS": 0.07, "r²SCAN": 0.06}, "absorbed_light_that_frees_the_carrier_eV": {"HSE06": 1.09, "DD-r²SCAN": 1.03, "HISS": 1.38, "r²SCAN": 0.73}, "doubts_on_the_cross_section": "In HSE06 the capture releases over three times its relaxation energy, where one vibration gives far too little, and other routes usually take over.", "direct_multiphonon_cross_section_at_300_K_cm²": {"HSE06": "under 1e-24", "DD-r²SCAN": "under 1e-24"}, "in_HSE06": {"coupling_eV_per_u½Å": 0.0001, "coupling_taken_at": "Sb_Si–Te_Si(+1)", "Sommerfeld_factor_at_300_K": 1.0}}, "agreement_between_methods": {"the_level_lies": {"in the gap's upper half": "HSE06, DD-r²SCAN, HISS and r²SCAN"}, "the_lower_barrier_on_the_curves_is": {"the electron's": "HSE06 and DD-r²SCAN"}, "the_electron's_capture_is": {"inverted": "HSE06, DD-r²SCAN, HISS and r²SCAN"}, "the_hole's_capture_is": {"inverted": "HSE06, DD-r²SCAN, HISS and r²SCAN"}, "range_of_λ_among_the_hybrids_as_percent_of_its_mean": 15}, "atoms_in_HSE06": {"orbital_that_takes_the_carrier": "By Löwdin's projections at x = 0.5 and one k-point, which can make like atoms differ, it has 9% on Si2 (mostly p), 9% on Si1 (mostly p), 8% on Si3 (mostly p) and 6% on Te1 (mostly s), and 26% on the half of the atoms that is furthest from the defect.", "bonds_and_near_distances_that_change_most_Å_from_+1_to_0": ["Sb1–Te1 3.301 → 3.257", "Si2–Te1 2.540 → 2.571", "Si3–Te1 2.540 → 2.571", "Si1–Te1 2.540 → 2.570", "Si8–Si3 2.357 → 2.342", "Si7–Si2 2.357 → 2.342"], "columns": "atom | place at x = 0, in Å from the defect's middle | move to x = 1, in Å | moments at x = 0 and 1, in μB", "nearest_atoms": ["Sb1 | 1.06 -1.06 -1.06 | 0.01 -0.01 -0.01 | 0.00 0.01", "Te1 | -0.84 0.84 0.84 | 0.03 -0.03 -0.03 | 0.00 0.04", "Si1 | 1.33 1.78 1.78 | 0.02 0.02 0.02 | 0.00 0.07", "Si2 | -1.78 -1.33 1.78 | -0.02 -0.02 0.02 | 0.00 0.07", "Si3 | -1.78 1.78 -1.33 | -0.02 0.02 -0.02 | 0.00 0.07", "Si4 | 2.60 0.26 -2.60 | 0.00 0.00 0.00 | 0.00 0.00", "Si5 | -0.26 -2.60 -2.60 | 0.00 0.00 0.00 | 0.00 0.00", "Si6 | 2.60 -2.60 0.26 | 0.00 0.00 0.00 | 0.00 0.00", "Si7 | -3.04 0.21 3.04 | 0.01 0.00 -0.01 | 0.00 0.01", "Si8 | -3.04 3.04 0.21 | 0.01 -0.01 0.00 | 0.00 0.01"]}, "curves_in_HSE06": {"columns": "x | Q in u½Å | the cell's energy in eV above its own minimum, of Sb_Si–Te_Si(+1) | of Sb_Si–Te_Si(0). Brackets mark a point that the curve leaves out, as one charge's electrons are changing their state there or before it, and a dash one that wasn't obtained.", "points": ["-9.09 | -7.23 | 2.571 | –", "-6.53 | -5.19 | 1.384 | –", "-4.22 | -3.35 | 0.593 | (0.722)", "-2.02 | -1.61 | 0.139 | (0.257)", "0.00 | 0.00 | 0.000 | 0.029", "0.25 | 0.20 | 0.002 | 0.017", "0.50 | 0.40 | 0.008 | 0.007", "0.75 | 0.60 | 0.019 | 0.002", "1.00 | 0.80 | 0.034 | 0.000", "3.17 | 2.52 | 0.340 | 0.145", "5.39 | 4.28 | 0.965 | 0.599", "7.73 | 6.14 | (1.779) | 1.280", "12.83 | 10.20 | – | 3.204"]}, "host_crystal": {"primitive_cell_Å": ["0.0000 2.7221 -2.7221", "-2.7221 -2.7221 0.0000", "0.0000 2.7221 2.7221"], "supercell_matrix": [[-3, -6, -3], [-3, 0, 3], [-3, 0, -3]], "nearest_image_Å": 16.3, "means_over_directions_in_HSE06": {"optical_permittivity": 11.22, "static_permittivity": 11.2}, "masses_of_one_band_and_valley_in_HSE06": {"electron": {"density_of_states": 0.32, "harmonic_mean": 0.26}, "hole": {"density_of_states": 0.57, "harmonic_mean": 0.22}}}, "notes_on_the_results": {"notes_with_values_in_HSE06_unless_they_name_another_method": ["In Sb_Si–Te_Si(+1), Te has left its site.", "In Sb_Si–Te_Si(0), Te has left its site.", "In HSE06, DD-r²SCAN, HISS and r²SCAN the carrier's orbital reaches across much of the cell, so its values may depend on the cell's size.", "In r²SCAN the range of the hole's barrier includes an extension from a point at which two orbitals seem to mix, which tends to be too high."]}, "run_times": ["HSE06 relaxation and search for lower electronic states in our DFT code, 3 runs (216 atoms): 27 to 44 s each on one H100.", "HSE06 in our DFT code: both charges' relaxations, the points of both curves, and the searches for lower electronic states (216 atoms): 270 s on one H100.", "HSE06 relaxation of the perfect supercell, and band edges in the primitive cell, in our DFT code (216 atoms): 23 s on one H200.", "HSE06 electron–phonon couplings with the band edges in our DFT code (216 atoms): 230 s on one H100.", "DD-r²SCAN in our DFT code: both charges' relaxations, the points of both curves, and the searches for lower electronic states (216 atoms): 359 s on one H100.", "DD-r²SCAN relaxation of the perfect supercell, and band edges in the primitive cell, in our DFT code (216 atoms): 19 s on one H200.", "HISS in our DFT code: both charges' relaxations, the points of both curves, and the searches for lower electronic states (216 atoms): 323 s on one H100.", "HISS relaxation of the perfect supercell, and band edges in the primitive cell, in our DFT code (216 atoms): 29 s on one H100.", "r²SCAN in our DFT code: both charges' relaxations, the points of both curves, and the searches for lower electronic states (216 atoms): 2,198 s on 32 vCPUs (AMD EPYC 9755).", "r²SCAN relaxation of the perfect supercell, and band edges in the primitive cell, in our DFT code (216 atoms): 36 s on 32 vCPUs (AMD EPYC)."]}